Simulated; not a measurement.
{"formula": "SiC", "space_group": "P6_3mc", "property": "point defect", "of": {"defect": "Pb on C's site", "site": ["C", "2b", "1/3", "2/3", 0.4381]}, "method": {"name": "r²SCAN supercell at one k-point, searched from several starting structures in PBEsol, corrected for its size, and set against HSE06's band edges, with the energies of the states that are stable or nearly so from a larger supercell of 184 atoms", "program": "VASP 6.6.1, with our DFT code for the band edges and the permittivity, and pydefect 0.10.1 for the correction", "known_error": "This sort of defect wasn't checked systematically, but donors' levels deeper than 0.1 eV were 0.4 eV from measured ones on average, and anion vacancies' 0.6 eV; formation energies were 0.5 eV off for Schottky and Frenkel pairs, nearly all in halides, and a like calculation of neutral oxygen vacancies was 0.8 eV off; those tests had no larger supercell."}, "notes": ["The remaining notes are on the crystal's structure and ground state.", "A crystal with this formula and space group has been made, but this one began from another, predicted structure, and needn't have the same arrangement of atoms.", "The gap in r²SCAN is typically 20 to 30% too narrow, by our tests."], "caution": "Some of these results are doubtful; see the notes after them.", "values": {"host_band_gap_eV": 3.14, "stable_charges": [3, 2, 1, 0], "transition_levels": [{"charges": "+3/+2", "above_valence_band_eV": 0.45, "below_conduction_band_eV": 2.69}, {"charges": "+2/+1", "above_valence_band_eV": 0.76, "below_conduction_band_eV": 2.38}, {"charges": "+1/0", "above_valence_band_eV": 1.28, "below_conduction_band_eV": 1.86}], "formation_energy_with_fermi_level_at_valence_band_top_eV": {"+4": 6.82, "+3": 6.75, "+2": 7.2, "+1": 7.96, "0": 9.24, "-1": 12.7, "-2": 16.45}, "formation_energy_with_fermi_level_in_mid_gap_eV": 9.24, "growth_for_these_energies": {"favours_the_defect": "most", "chemical_potentials_from_elements_at_0_K_eV": {"Pb": 0.0, "C": -0.6}, "in_equilibrium_with": ["elemental Pb", "elemental Si"]}, "unpaired_electrons": {"+3": null, "+2": null, "+1": 1, "0": 0}, "capture_of_a_carrier": {"charge_before": 1, "captures": "electron", "zero_phonon_line_eV": 1.86, "relaxation_energy_eV": 0.35, "mean_phonon_energy_meV": 82, "huang_rhys_factor": 4.2, "classical_barrier_to_nonradiative_capture_eV": 1.66, "emission_peak_if_radiative_eV": 1.52, "emission_width_at_300_K_eV": 0.41}}, "structure": {"cell": {"a": 3.078, "c": 10.076}, "sites": [["Si", "2a", 0, 0, 0], ["Si", "2b", "1/3", "2/3", 0.2501], ["C", "2a", 0, 0, 0.1874], ["C", "2b", "1/3", "2/3", 0.4381]], "relaxed_in": "r²SCAN", "starting_structure": "a calculated one from the Alexandria database"}, "ground_state": {"method": "r²SCAN", "program": "our DFT code", "energy_above_hull_meV_per_atom": 0, "magnetic_order": "none"}, "notes_on_the_results": {"notes": ["Charges from +4 to −2 were calculated, in a supercell of 96 atoms whose images lie 10.1 Å apart. There, at one mean-value k-point, away from Γ, VASP relaxed 61 defect structures with PBEsol, and then, with r²SCAN, the best at each charge that the defect held. A relaxation stops, often at its first step in the second functional, once it is predicted to gain under 4 meV more in the first or 8 meV in the second, and that gain is counted. One that runs out of steps may have up to 50 meV left. The size correction (after Kumagai and Oba) uses a static permittivity of 9.8 to 10.4 by axis. Each of two sites of C had its own search through the charges. The numbers here are for the site C2, on which the defect costs least in r²SCAN, to within 0.1 eV, in mid-gap.", "Aligned by the mean electrostatic potential, HSE06's valence-band top lies 0.49 eV below r²SCAN's, and its conduction-band bottom 0.04 eV above r²SCAN's, whose gap is 2.61 eV with the supercell's settings. Unless it is said below, a deep level stays put while those edges move, so its depth changes by that edge's shift.", "With r²SCAN, VASP also relaxed the states that are stable or nearly so in a larger supercell, of 184 atoms whose images lie 13.0 Å apart, and corrected them likewise. That changed their energies by −0.20 eV at +4, −0.13 eV at +3, +0.01 eV at +2, −0.02 eV at +1, −0.01 eV at +1 with the hole trapped, −0.09 eV at 0 and −0.02 eV at −1. The results include those changes, while the structures, the relaxation that follows a capture and any other state's energy are the first cell's. Counting from the valence-band top, the first cell alone gave (+3/+2) at 0.30 eV; (+2/+1) at 0.79 eV; (+1/0) at 1.35 eV. A still larger cell might move (+3/+2) by up to as much again, either way.", "No negative state was found to be stable in the gap (though the crossing (0/−1) lies only 0.32 eV inside the conduction band).", "At a charge of 0, it has 4 Si at 2.31 Å, where C had 4 Si at 1.89 Å. At a charge of +1, with one unpaired electron and 33% of the atoms' spin on one Pb, it has 4 Si at 2.32 to 2.36 Å, where C had 4 Si at 1.89 Å. At a charge of +2, it has 4 Si at 2.34 to 2.41 Å, where C had 4 Si at 1.89 Å. At a charge of +3, with one unpaired electron and 35% of the atoms' spin on one Pb, it has 4 Si at 2.35 to 2.44 Å, where C had 4 Si at 1.89 Å.", "At a charge of +1 the defect can capture an electron from the conduction-band bottom, which frees 1.86 eV. The atoms then move, by 0.9 amu^½ Å in mass-weighted distance, and give 0.35 eV to phonons, so the emission peaks at 1.52 eV. Of that relaxation, 0.10 eV is the correction for the cell's size, mostly for the ions' polarisation beyond it. The motion and its forces are only those within the cell. By the forces that set off that motion, the phonons' mean energy is 82 meV, and so the Huang–Rhys factor is 4.2. That makes the band 0.40 eV wide at half its height in the cold, and 0.41 eV at 300 K. The two states' parabolas cross 1.7 eV up, which is the classical barrier to capture without light. Any error in HSE06's gap passes into these energies. Stiff modes rule the phonons' mean energy, so the Huang–Rhys factor is a lower bound. In our tests in GaN, this method's emission peaks were 0.15 to 0.9 eV too low.", "The spin isn't settled, since in the first supercell, with three unpaired electrons the charge of +3 lies only about 0.02 eV higher than with one; and with two unpaired electrons the charge of +2 lies only about 0.01 eV higher than with none. Spin–orbit coupling is left out, and could move a level in the 6p shell of Pb by half an eV or more, though hardly one in its 6s shell.", "The levels on the other site are only for information, and are from r²SCAN's energies in the first supercell, counted from HSE06's valence-band top. On C1 it costs 0.11 eV more in mid-gap, and has (+4/+3) at 0.14 eV; (+3/+2) at 0.50 eV; (+2/+1) at 0.89 eV; (+1/0) at 1.35 eV.", "The supercell's shape and volume were held, and the strain around this Pb reaches its images, so the formation energies may be too high or too low.", "At a charge of +4, −1 and −2, where it isn't stable, the last carriers may be the band's own, which only so small a cell holds near the defect. The size correction reaches 3.8 eV in the first supercell, so the energy at a charge of +4 and +3 is less sure. The level (+3/+2) lies inside r²SCAN's own valence band, and would leave the gap if it moved with that edge to HSE06's. Each charge's spin was chosen at a k-point that splits degenerate levels, and in PBEsol unless another came close there, so a higher one may be the true one. An electron that might trap itself beside it wasn't sought. Only the nearest neighbours are listed, so longer bonds may be left out. An element's sites are numbered in the order in which the structure lists them. HSE06 often makes so wide a gap too narrow, by a few tenths of an eV or, in the widest, by over 2 eV, so levels may lie further from one edge or both than is given, and one just inside the true gap may be missed. The edges' error also passes into the formation energies of charged states, and of those with a shallow or localised carrier.", "The functionals r²SCAN, HSE06 and DD-RSH-CAM agree that this defect can turn positive (a donor level), and that it is stable at a charge of +3, +2, +1 and 0. A level counts here however deep it is, and needn't dope the crystal. Of the levels that can be compared, (+1/0) differs most: r²SCAN, HSE06 and DD-RSH-CAM put it 41%, 35% and 38% of the way up their gaps, and differ by 6% of the gap. These results aren't independent: each hybrid starts from r²SCAN's structures and spins and tries no other charge, and r²SCAN takes HSE06's band edges.", "Across a series of dopants on C's site in this crystal, r²SCAN, HSE06 and DD-RSH-CAM mostly agree on the trend of the levels that all three give as values. Among 26 dopants, 612 pairs of those levels have the same charges and lie at least 5% of the gap apart in some functional, and all three put 551 of these pairs in the same order. That leaves out any level that one of them doesn't settle, on which they may agree less. On whether a dopant can turn positive, negative, both or neither anywhere in the gap, they agree for 20 of the 24 whose stable charges all three give."]}, "run_times": {"this_property": ["Our DFT code, r²SCAN single point (8 atoms, 192 k-points): 10 s on 4 vCPUs (Intel Xeon).", "Our DFT code, HSE06 single point with band energies (8 atoms, 192 k-points, bands at 2 k-points): 10 s on 16 vCPUs (Intel Xeon).", "Our DFT code, r²SCAN single point with band energies (8 atoms, 300 k-points, bands at 4 k-points): 7 s on 4 vCPUs (Intel Xeon).", "Our DFT code, r²SCAN DFPT Γ-point phonons, permittivity and Born charges with their ground state (8 atoms, 192 k-points, further k-points of its own for the field's response): 13 s on 16 vCPUs (Intel Xeon).", "pydefect, finite-size charge corrections, 88 runs: 2 to 5 s each on 4 vCPUs, summing to 3.4 min.", "Its runs, timed or not, include those on the perfect crystal, and any on an element, but not those behind its hull of competing phases."]}}